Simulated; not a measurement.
{"formula": "LaMn4Ga8", "space_group": "I4/mmm", "property": "orbital make-up of the electronic states", "method": {"name": "r²SCAN, with Löwdin's projections of the states", "program": "our DFT code", "known_error": "In our tests on 61 crystals, our DFT code and VASP agreed within 0.05 eV on a centre and 1 point on a share nine times in ten, but another choice of orbitals often changes a share by 10 to 60% of itself, and typically moves a centre by 0.1 eV, or by 0.3 for an early metal's d and 0.7 for a metal's p."}, "notes": ["Our DFT code projects the states on free atoms' orbitals, made orthogonal by Löwdin's method, and our own script averages over energy, so counts and shares are approximate.", "A shell's centre is the mean energy of the middle 80% of its filled states, over all its element's atoms, and its marks are the means around their 10% and 90% points. Its count includes its share of the bonds, so a formally empty shell has one too.", "Energies are from the Fermi level, and states are counted down to −12 eV, or −17 for La 5d, Ga 4s and Ga 4p. A shell may have gaps between its marks, so its centre is a mean and needn't be a level. Weight in a distant band can pull a mark far out, and the centre too.", "Densities of states are of both spins, and are converged to about 5%, except beside narrow peaks and in dips. Those at the Fermi level are averaged over about 0.1 eV, so beside a steep edge they take in its tail.", "The rest of the states lies in shells that aren't named, such as most elements' outer s, or in no orbital, as between the atoms. Most metals' empty p shells aren't projected on, so their neighbours' counts and shares take in part of that weight.", "The d shell of La is wide enough to take in part of the neighbours' states, so its weight in the filled states and at the Fermi level can be too high.", "The f shell of La is empty in the free atom, so its count is mixed in from other states, and its weight in the filled states and at the Fermi level depends much on the projection.", "The remaining notes are on the crystal's structure and ground state.", "A non-collinear magnetic order, of which none was calculated, may be lower.", "r²SCAN can give a metal moments that are too large, or that the real one lacks, and can choose the wrong order."], "caution": "The crystal's structure or ground state is in some doubt; see the notes after the results.", "structure": {"cell": {"a": 9.013, "c": 5.306}, "sites": [["La", "2a", 0, 0, 0], ["Mn", "8f", 0.25, 0.25, 0.25], ["Ga", "8i", 0.3448, 0, 0], ["Ga", "8j", 0.264, 0.5, 0]], "relaxed_in": "r²SCAN", "starting_structure": "a calculated one from the Alexandria database"}, "values": {"filled_shells": {"La 5d": {"electrons_per_atom": 2.4, "centre_eV": -2.76, "lower_mark_eV": -7.1, "upper_mark_eV": -0.5}, "La 4f": {"electrons_per_atom": 0.2, "centre_eV": -1.69, "lower_mark_eV": -4.7, "upper_mark_eV": -0.2}, "Mn 3d": {"electrons_per_atom": 5.7, "centre_eV": -2.78, "lower_mark_eV": -4.4, "upper_mark_eV": -0.8}, "Ga 4s": {"electrons_per_atom": 1.1, "centre_eV": -6.62, "lower_mark_eV": -10.1, "upper_mark_eV": -2.2}, "Ga 4p": {"electrons_per_atom": 2.2, "centre_eV": -3.79, "lower_mark_eV": -8.5, "upper_mark_eV": -0.9}}, "states_at_the_fermi_level_per_eV_per_atom": 0.44, "mean_states_per_eV_per_atom_in_ranges_from_the_fermi_level": {"−1.5 to 0 eV": 0.48, "−0.3 to 0 eV": 0.46, "0 to 0.3 eV": 0.43, "0 to 1.5 eV": 0.57}, "shares_at_the_fermi_level_percent": {"Mn 3d": 49, "Ga 4p": 28, "La 5d": 9, "Ga 4s": 7, "La 4f": 2, "the rest": 6}, "states_at_the_fermi_level_per_eV_per_atom_of_its_element": {"La 5d": 0.5, "La 4f": 0.092, "Mn 3d": 0.69, "Ga 4s": 0.049, "Ga 4p": 0.2}}, "ground_state": {"method": "r²SCAN", "program": "our DFT code", "energy_above_hull_meV_per_atom": 63, "magnetic_order": "antiferromagnetic"}, "notes_on_the_results": {"notes": ["Within 1.5 eV of the Fermi level the density of states, per eV and atom and averaged over about 0.1 eV, is highest (0.68) at +1.30 eV. Within 1.5 eV of the Fermi level it is lowest (0.42) at +0.10 eV.", "The remaining notes are on the crystal's structure and ground state.", "In its magnetic order, a distortion strains the crystal by up to 0.4% and shifts atoms by up to 0.04 Å, which is averaged out in the structure that is given."]}, "run_times": {"this_property": ["Our DFT code, r²SCAN single point with density of states (26 atoms, 6×6×6 k-mesh, 11×11×11 k-mesh for the density of states, spin-polarised): 18 min on 16 vCPUs (AMD EPYC)."]}}